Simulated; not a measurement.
{"material": "amorphous SiO₂/largely crystalline HfO₂ with an oxide layer of 75% La and 25% Zr", "family": "dipole layers between amorphous silica and largely crystalline hafnia", "design": {"dopant": "La", "codopant": "Zr", "share": 25}, "added_cations_1e14_per_cm2": {"La": 5.44, "Zr": 1.81}, "method": "Learned potentials made this structure. NEP89 quenched the two films, and PET-MAD relaxed them, and then, with every mass set to 25 u, melted the middle of the stack at 5000 K, held it at 3200 K for 4.5 ps, cooled it to 1400 K in 9 ps and then to 100 K, and relaxed it. r²SCAN at 500 eV (PAW, Γ point, dipole correction) then relaxed it for up to 12 steps, towards 0.12 eV/Å. Atoms tagged 0 stayed where the potentials put them, and those tagged 2 moved as one body. The undoped stacks' and crystalline oxides' values were calculated beforehand in the DFT code, with the same PAW files. A threshold shift is the vacuum step of a blank, which is the same stack with a layer of HfO₂, less this stack's.", "check_against_measurements": "This method missed its check: for six elements, differences between mean shifts were 0.32 V off, where 0.25 was allowed and predicting no change gives 0.44. That supports a large change's direction, and not its size. The other quantities are unchecked. No measured shift was compared for Zr.", "limits": "There is no silicon channel, gate metal or fixed charge, and the layer was put at the interface by hand. The potentials have no explicit long-range electrostatics. PET-MAD's energies favour large dipoles more than r²SCAN's do, so it probably exaggerates differences between layers. The slab's free faces can set its gap. The melt's height is fixed by an assumed volume for each oxide, which the added thickness mostly repeats.", "note": "This is one small glass. Its step scatters from glass to glass by 0.6 to 1.2 V, depending on the layer, so only the mean of many is a prediction. A state's shares are as the DFT code divides it among the atoms, and another division would give other shares.", "zero_of_the_shifts": "The blank only adds HfO₂ to HfO₂, which should shift nothing, yet its vacuum step lies 0.26 ± 0.05 V from that of the stack with no layer, for an unknown cause. So the zero of these shifts is unsure by about that much, and those from the blank were mostly more negative than the measured ones.", "threshold_shift_of_all_cells_V": {"mean": -0.582, "standard_error": 0.071, "cells": 128, "mean_from_the_stack_with_no_layer": -0.317}, "r2SCAN": {"vacuum_step_hafnia_less_silica_eV": -0.794, "slab_gap_eV": 4.551, "highest_filled_state_shares": {"Si": 0.0, "O": 0.93, "Hf": 0.03, "La": 0.03, "Zr": 0.0}, "lowest_empty_state_shares": {"Si": 0.0, "O": 0.41, "Hf": 0.57, "La": 0.02, "Zr": 0.0}, "threshold_shift_V": -0.624, "largest_force_left_eV_per_angstrom": 0.243, "dopants": {"La": {"effective_coordination_number": 5.3, "oxygen_bond_angstrom": 2.405, "share_of_its_oxygens_on_Si": 0.74, "share_of_its_oxygens_on_Hf": 0.26}, "Zr": {"effective_coordination_number": 4.89, "oxygen_bond_angstrom": 2.045, "share_of_its_oxygens_on_Si": 0.22, "share_of_its_oxygens_on_Hf": 0.56}}, "Si_O_Si_bridges": 39, "oxygens_on_one_Si": 18, "O_O_bonds": 0}, "structure_from_the_learned_potentials": {"cell_angstrom": [10.5, 10.5, 30.0], "elements": "Si O O Si Si Si Si O O Si Si O Si O O O O O O Si O O Si O O O O Si O Si O Si O O O O O O Si O O O Si O Si O Si Si O Si O Si Si O O Si O O O O O O O Si O Si O O O O O O O O O Hf Hf Hf O O O Hf O Hf O Hf O Hf Hf Hf O O O Hf O O Hf Hf O O Hf Hf O O O Hf O O Hf O O Hf O O O O O Hf Hf O O Hf O O Hf O O Hf Hf O O O O O O O O O O O Hf O O O O O O La La Zr La O O O O O O O La O Zr O O La La", "tags": "000110000011010101110110011001011111011101001111100011011110010010101010121212222212222122112112112121211122111211212122112212222111211211211122111111111111111111111", "positions_angstrom": [[0.76, 0.581, 6.19], [4.452, 4.374, 8.356], [8.65, 3.185, 7.079], [4.631, 1.77, 15.888], [9.676, 5.386, 10.63], [4.683, 7.5, 6.889], [5.706, 1.906, 6.282], [0.191, 9.733, 6.896], [2.17, 0.05, 5.537], [8.631, 1.666, 6.49], [7.004, 6.828, 11.04], [3.574, 7.974, 10.896], [9.533, 9.768, 8.039], [9.73, 6.166, 15.557], [4.379, 6.017, 6.276], [9.098, 1.851, 13.584], [1.183, 1.844, 7.115], [2.874, 1.951, 12.301], [3.382, 2.584, 16.466], [8.204, 0.544, 13.247], [5.341, 3.475, 6.018], [5.77, 10.182, 9.673], [5.666, 3.71, 13.653], [3.704, 10.429, 7.792], [3.813, 7.754, 8.245], [5.327, 9.919, 12.296], [10.139, 6.905, 10.109], [9.352, 4.511, 7.682], [2.787, 3.875, 6.379], [0.521, 7.121, 15.624], [4.206, 8.718, 5.899], [1.811, 3.056, 16.445], [10.027, 9.708, 9.597], [5.142, 3.259, 18.977], [7.552, 0.517, 11.726], [9.124, 9.676, 13.248], [7.197, 1.58, 5.739], [5.733, 6.426, 11.903], [3.194, 4.424, 9.399], [8.27, 5.814, 11.384], [8.646, 0.603, 7.732], [5.459, 2.798, 12.272], [1.56, 3.396, 7.326], [2.054, 3.38, 8.872], [2.938, 7.495, 9.526], [6.802, 7.327, 15.243], [0.164, 9.301, 13.281], [4.084, 2.536, 11.431], [1.599, 8.374, 9.342], [7.62, 7.162, 8.038], [9.89, 1.242, 5.496], [4.726, 0.668, 8.822], [6.48, 9.895, 11.169], [3.673, 4.024, 10.88], [8.622, 8.436, 8.035], [0.249, 8.387, 10.23], [6.94, 6.694, 9.414], [4.102, 1.521, 10.096], [4.452, 4.714, 13.815], [9.582, 4.357, 9.279], [0.354, 4.46, 7.047], [0.647, 8.758, 11.781], [4.675, 0.869, 5.562], [4.265, 4.461, 6.731], [0.171, 4.68, 11.668], [3.661, 10.243, 6.167], [2.58, 5.904, 9.611], [8.454, 5.859, 7.454], [1.149, 0.031, 13.646], [5.608, 1.663, 7.899], [7.166, 4.295, 13.975], [6.298, 7.531, 7.151], [4.766, 5.073, 20.856], [6.483, 1.468, 24.501], [10.011, 6.648, 18.901], [5.045, 1.467, 22.976], [6.121, 1.348, 19.104], [10.3, 4.962, 22.971], [6.157, 10.216, 22.689], [8.928, 4.961, 24.44], [3.631, 6.722, 22.496], [10.295, 1.466, 22.972], [1.239, 3.351, 14.98], [5.042, 8.468, 22.981], [3.629, 10.22, 22.493], [7.63, 10.215, 24.073], [8.889, 3.207, 22.488], [3.404, 6.705, 20.411], [7.633, 6.715, 24.074], [7.633, 3.212, 24.071], [0.65, 8.19, 16.882], [2.225, 8.462, 20.518], [3.672, 8.472, 24.453], [3.738, 3.28, 20.425], [7.478, 1.418, 20.694], [8.883, 6.717, 22.489], [0.716, 8.422, 19.067], [8.622, 10.157, 20.391], [1.231, 8.467, 24.5], [2.304, 4.8, 20.352], [2.38, 6.717, 24.078], [8.679, 3.083, 20.263], [6.166, 3.215, 22.68], [10.312, 3.196, 18.969], [9.977, 10.142, 18.825], [3.348, 10.234, 20.302], [0.916, 3.214, 22.68], [6.488, 4.963, 24.501], [0.688, 1.286, 18.993], [2.078, 6.721, 18.685], [4.773, 5.266, 16.872], [2.382, 3.215, 24.075], [1.948, 6.361, 15.513], [4.738, 8.448, 20.867], [0.909, 6.717, 22.687], [7.198, 6.889, 18.7], [0.907, 10.218, 22.687], [8.559, 6.597, 20.327], [2.378, 10.218, 24.077], [8.924, 8.467, 24.444], [7.215, 0.378, 14.526], [6.055, 8.488, 19.29], [3.673, 1.467, 24.45], [3.638, 3.213, 22.492], [3.323, 6.546, 17.002], [6.158, 6.718, 22.69], [1.236, 4.964, 24.501], [10.294, 8.468, 22.973], [5.049, 4.964, 22.977], [7.558, 4.768, 20.046], [3.455, 8.446, 13.668], [7.473, 8.397, 20.725], [8.879, 10.218, 22.487], [5.766, 1.381, 16.99], [3.846, 8.359, 16.485], [6.484, 8.466, 24.504], [2.363, 1.691, 20.056], [7.394, 4.601, 16.871], [1.231, 1.47, 24.502], [1.028, 1.694, 17.001], [0.737, 5.012, 19.125], [5.591, 2.639, 14.907], [3.677, 4.966, 24.446], [8.923, 1.462, 24.446], [4.77, 1.441, 20.831], [0.461, 8.121, 14.322], [4.753, 10.167, 18.93], [2.162, 9.927, 16.041], [3.053, 9.984, 12.083], [6.065, 5.123, 18.403], [5.534, 9.094, 14.634], [4.06, 0.463, 15.142], [1.992, 10.091, 18.605], [7.25, 10.086, 18.825], [7.822, 2.375, 18.423], [9.995, 4.965, 20.848], [10.014, 8.455, 20.779], [10.054, 1.361, 20.784], [7.784, 2.272, 16.08], [4.66, 6.871, 18.827], [7.783, 5.747, 15.292], [1.747, 4.308, 17.479], [7.274, 8.462, 11.196], [3.546, 6.352, 12.666], [0.644, 2.786, 12.961]]}, "structure_after_r2SCAN": {"cell_angstrom": [10.5, 10.5, 30.0], "elements": "Si O O Si Si Si Si O O Si Si O Si O O O O O O Si O O Si O O O O Si O Si O Si O O O O O O Si O O O Si O Si O Si Si O Si O Si Si O O Si O O O O O O O Si O Si O O O O O O O O O Hf Hf Hf O O O Hf O Hf O Hf O Hf Hf Hf O O O Hf O O Hf Hf O O Hf Hf O O O Hf O O Hf O O Hf O O O O O Hf Hf O O Hf O O Hf O O Hf Hf O O O O O O O O O O O Hf O O O O O O La La Zr La O O O O O O O La O Zr O O La La", "tags": "000110000011010101110110011001011111011101001111100011011110010010101010121212222212222122112112112121211122111211212122112212222111211211211122111111111111111111111", "positions_angstrom": [[0.76, 0.581, 6.19], [4.452, 4.374, 8.356], [8.65, 3.185, 7.079], [4.54, 1.04, 15.564], [9.635, 5.377, 10.616], [4.683, 7.5, 6.889], [5.706, 1.906, 6.282], [0.191, 9.733, 6.896], [2.17, 0.05, 5.537], [8.631, 1.666, 6.49], [6.976, 6.752, 11.009], [3.426, 7.961, 10.88], [9.533, 9.768, 8.039], [9.752, 5.297, 15.265], [4.379, 6.017, 6.276], [9.078, 1.488, 13.524], [1.183, 1.844, 7.115], [2.608, 1.81, 12.139], [3.176, 1.487, 16.299], [8.226, 0.19, 13.081], [5.341, 3.475, 6.018], [5.781, 10.153, 9.591], [5.5, 3.331, 13.61], [3.704, 10.429, 7.792], [3.813, 7.754, 8.245], [5.321, 9.668, 12.166], [10.011, 6.893, 10.064], [9.352, 4.511, 7.682], [2.787, 3.875, 6.379], [0.432, 6.406, 15.199], [4.206, 8.718, 5.899], [1.667, 2.143, 16.183], [10.05, 9.705, 9.584], [4.848, 2.317, 18.628], [7.559, 0.361, 11.592], [9.14, 9.331, 13.038], [7.197, 1.58, 5.739], [5.716, 6.478, 11.952], [3.204, 4.392, 9.392], [8.215, 5.715, 11.374], [8.646, 0.603, 7.732], [5.264, 2.448, 12.223], [1.56, 3.396, 7.326], [2.054, 3.38, 8.872], [2.885, 7.473, 9.484], [6.913, 6.806, 15.272], [0.12, 8.767, 13.196], [3.893, 2.381, 11.374], [1.499, 8.21, 9.153], [7.62, 7.162, 8.038], [9.89, 1.242, 5.496], [4.726, 0.668, 8.822], [6.463, 9.766, 11.049], [3.638, 3.919, 10.87], [8.622, 8.436, 8.035], [0.232, 8.324, 10.135], [6.909, 6.604, 9.379], [3.991, 1.439, 10.036], [4.383, 4.453, 13.698], [9.582, 4.357, 9.279], [0.354, 4.46, 7.047], [0.731, 8.625, 11.659], [4.675, 0.869, 5.562], [4.265, 4.461, 6.731], [0.186, 4.723, 11.638], [3.661, 10.243, 6.167], [2.609, 5.863, 9.64], [8.454, 5.859, 7.454], [1.146, -0.732, 13.907], [5.608, 1.663, 7.899], [7.028, 3.833, 13.868], [6.298, 7.531, 7.151], [4.473, 4.131, 20.475], [6.163, 0.531, 24.117], [9.746, 5.749, 18.479], [4.725, 0.53, 22.591], [5.834, 0.439, 18.752], [9.981, 4.025, 22.587], [5.838, 9.279, 22.304], [8.608, 4.024, 24.055], [3.312, 5.785, 22.112], [9.975, 0.529, 22.588], [1.272, 2.64, 14.725], [4.723, 7.531, 22.597], [3.31, 9.283, 22.109], [7.311, 9.278, 23.689], [8.57, 2.27, 22.104], [3.091, 5.784, 20.037], [7.313, 5.778, 23.689], [7.314, 2.275, 23.687], [0.539, 7.453, 16.46], [1.912, 7.529, 20.141], [3.352, 7.535, 24.069], [3.419, 2.358, 20.044], [7.178, 0.491, 20.336], [8.564, 5.78, 22.105], [0.441, 7.517, 18.662], [8.316, 9.239, 20.004], [0.911, 7.53, 24.116], [2.003, 3.914, 20.001], [2.061, 5.78, 23.694], [8.405, 2.192, 19.92], [5.846, 2.278, 22.296], [10.018, 2.311, 18.577], [9.69, 9.232, 18.453], [3.062, 9.32, 19.938], [0.597, 2.277, 22.296], [6.169, 4.026, 24.117], [0.388, 0.389, 18.63], [1.832, 5.832, 18.26], [4.599, 4.301, 16.57], [2.062, 2.278, 23.69], [1.902, 5.722, 15.042], [4.43, 7.553, 20.466], [0.59, 5.78, 22.303], [6.94, 5.996, 18.355], [0.588, 9.281, 22.303], [8.296, 5.725, 19.945], [2.058, 9.281, 23.693], [8.604, 7.53, 24.06], [7.183, -0.104, 14.288], [5.755, 7.577, 18.882], [3.354, 0.53, 24.065], [3.319, 2.276, 22.108], [3.215, 5.645, 16.641], [5.838, 5.781, 22.306], [0.917, 4.027, 24.116], [9.975, 7.53, 22.589], [4.73, 4.027, 22.592], [7.273, 3.886, 19.774], [3.438, 7.973, 13.655], [7.155, 7.5, 20.347], [8.56, 9.28, 22.102], [5.635, 0.5, 16.62], [3.956, 7.419, 16.303], [6.164, 7.529, 24.119], [2.054, 0.801, 19.692], [7.29, 3.861, 16.711], [0.911, 0.533, 24.118], [0.76, 0.859, 16.674], [0.471, 4.116, 18.733], [5.368, 2.195, 14.798], [3.357, 4.029, 24.061], [8.604, 0.524, 24.062], [4.457, 0.505, 20.458], [0.148, 7.301, 13.846], [4.428, 9.281, 18.517], [2.372, 9.114, 15.923], [3.045, 9.821, 12.303], [5.807, 4.202, 18.173], [5.693, 8.424, 14.291], [4.07, -0.173, 14.614], [1.708, 9.212, 18.302], [6.95, 9.178, 18.451], [7.519, 1.553, 18.149], [9.723, 4.064, 20.457], [9.702, 7.509, 20.382], [9.752, 0.461, 20.406], [7.699, 1.632, 15.867], [4.412, 5.885, 18.516], [7.749, 5.141, 15.254], [1.636, 3.392, 17.213], [7.314, 8.369, 11.07], [3.368, 6.059, 12.501], [0.424, 2.691, 12.76]]}, "run_times": ["melt and quench of 2 cells with the learned potential PET-MAD, 64 runs (165 atoms): 2,070 to 5,464 s each on 4 vCPUs (AMD EPYC, Intel Xeon).", "r²SCAN relaxation, 128 runs (165 atoms): 116 to 907 s each on 16 vCPUs (AMD EPYC, Intel Xeon).", "HSE06 single point, 4 runs (165 atoms): 551 to 879 s each on 16 vCPUs (AMD EPYC, Intel Xeon)."]}